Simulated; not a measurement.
{"formula": "Ta6Nb5Sb", "space_group": "Immm", "property": "electric field gradients and quadrupole couplings", "method": {"name": "r²SCAN", "program": "dft", "known_error": "In our tests on 74 crystals, 83 quadrupole couplings of various elements lay typically 10% from the measured ones, and within 25% four times in five, though small ones can be far off."}, "notes": ["The gradients are for atoms at rest. Vzz is the tensor's principal value of largest size. A coupling is the size of eQVzz/h, for the isotope's tabulated quadrupole moment Q (Stone, IAEA, INDC(NDS)-0833, 2021). A site's number counts its element's sites in the structure's order.", "Spin–orbit coupling is left out, which can move the gradients at and beside Ta and Sb. In our tests it moved some heavy elements' by next to nothing, and Bi's in Bi₂Se₃ by over half."], "caution": "Some of these results are doubtful; see the notes after them.", "values": {"sites": {"Ta1": {"Vzz_1e21_V_per_m2": -20.0, "asymmetry": 0.24, "isotope": "181Ta", "quadrupole_coupling_size_MHz": 1535, "highest_NQR_line_MHz": 327}, "Ta2": {"Vzz_1e21_V_per_m2": 11.1, "asymmetry": 0.31, "isotope": "181Ta", "quadrupole_coupling_size_MHz": 848, "highest_NQR_line_MHz": 180}, "Nb1": {"Vzz_1e21_V_per_m2": 2.1, "asymmetry": 0.88, "isotope": "93Nb", "quadrupole_coupling_size_MHz": 16.2, "highest_NQR_line_MHz": 2.53}, "Nb2": {"Vzz_1e21_V_per_m2": 7.88, "asymmetry": 0.07, "isotope": "93Nb", "quadrupole_coupling_size_MHz": 60.9, "highest_NQR_line_MHz": 10.2}, "Nb3": {"Vzz_1e21_V_per_m2": 4.75, "asymmetry": 0.83, "isotope": "93Nb", "quadrupole_coupling_size_MHz": 36.8, "highest_NQR_line_MHz": 5.77}, "Sb": {"Vzz_1e21_V_per_m2": 1.24, "asymmetry": 0.26, "Vzz_axis": "along b", "isotope": "121Sb", "quadrupole_coupling_size_MHz": 16.3, "highest_NQR_line_MHz": 4.81}}}, "structure": {"cell": {"a": 4.675, "b": 9.385, "c": 9.979}, "sites": [["Ta", "4g", 0, 0.2536, 0], ["Ta", "8l", 0, 0.2542, 0.3308], ["Nb", "2b", 0, 0.5, 0.5], ["Nb", "4i", 0, 0, 0.1664], ["Nb", "4j", 0.5, 0, 0.3273], ["Sb", "2c", 0.5, 0.5, 0]], "relaxed_in": "r²SCAN", "starting_structure": "a calculated one from the Alexandria database"}, "ground_state": {"method": "r²SCAN", "program": "dft", "energy_above_hull_meV_per_atom": 103, "magnetic_order": "none"}, "notes_on_the_results": {"notes": ["By Löwdin's projections, Sb's p orbital along the axis of Vzz holds 1.17 electrons, and the two across it 1.17 each on average. These counts move charge from anions to cations, so they compare only between sites with like neighbours, and to about 0.03 electron. In our tests an imbalance of under 0.2 electron followed the gradient poorly.", "At Ta1, Ta2, Nb1, Nb2 and Nb3, a coarser mesh of k-points may change the gradient by up to a quarter, or by 0.04 × 10²¹ V/m² where it is small.", "Where the asymmetry is near 1, Vzz's sign and axis say little."]}, "run_times": {"this_property": ["r²SCAN single point with electric field gradients, 2 runs (12 atoms): 11 s (432 k-points) and 17 s (1,029 k-points) on 16 vCPUs.", "r²SCAN single point (12 atoms, 432 k-points): 12 s on 16 vCPUs (AMD EPYC).", "Together these used 11 vCPU-minutes."]}}